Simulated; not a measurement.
{"formula": "Hg3CdH4", "space_group": "Immm", "property": "optical response and colour of a metal", "method": {"name": "r²SCAN+rVV10", "program": "dft", "known_error": "In our tests on 21 metals, its reflectance near 633 nm missed the measured one by 4 percentage points in the median, but by 19 to 28 in copper, TiN and AuAl₂, and in an earlier test by 38 in VN."}, "notes": ["The spectrum is that of independent particles, without local fields or spin–orbit coupling. The free electrons' damping isn't calculated, but taken as 0.1 eV. The transitions between bands are smeared by 0.1 eV, and their lifetimes, which would smooth peaks and dips, are left out.", "A reflectance is a flat surface's at normal incidence, and the colour is that of its mirror reflection in daylight. They and ε are means over polarisations. The film is free-standing and has that mean ε, and the sunlight is AM1.5G. The sphere is far smaller than the wavelength, and a value for a range is a mean over photon energy. The dip is the lowest clear local minimum from 390 to 750 nm, and its place is only rough.", "Local fields would change ε most for light polarised perpendicular to its layers.", "The lowest plasmon is taken as the first energy at which ε₁ rises through zero with an ε₂ under 2, or under 5 if that zero is sharp. The strongest peak of energy loss can lie far higher."], "structure": {"cell": {"a": 3.325, "b": 4.687, "c": 22.199}, "sites": [["Hg", "2a", 0, 0, 0], ["Hg", "4j", 0.5, 0, 0.1261], ["Cd", "2c", 0.5, 0.5, 0], ["H", "8m", 0.3878, 0, 0.2807]], "relaxed_in": "r²SCAN+rVV10", "starting_structure": "a calculated one from the Alexandria database"}, "values": {"unscreened_plasma_energy_of_free_electrons_eV": 3.49, "least_unscreened_plasma_energy_over_polarisations_eV": 0.35, "polarisation_of_plasmon_and_onset": "along b", "lowest_plasmon_eV": 5.73, "interband_onset_eV": null, "reflectance_percent": {"450 nm": 43, "550 nm": 43, "633 nm": 34, "650 nm": 32}, "permittivity_at_633_nm": {"ε1": 3.7, "ε2": 5.4}, "dip_in_reflectance": {"wavelength_nm": 670, "reflectance_percent": 31}, "interband_ε2": {"0.5 eV": 7.6, "0.75 eV": 25, "1 eV": 12, "1.25 eV": 7.4, "1.5 eV": 5.8, "2 eV": 5.7, "3 eV": 4.4, "5 eV": 2.9}, "colour_CIELAB": {"L*": 70, "a*": -6, "b*": -2, "C*": 7}, "sunlight_absorbed_by_an_opaque_piece_percent": 53, "daylight_through_a_10_nm_film_percent": 46, "width_of_hyperbolic_range_eV": 0.9, "absorption_of_a_small_sphere_in_water_um2_per_um3": {"400 to 700 nm": 22, "700 to 1350 nm": 9.7}, "mean_interband_ε2_from_800_to_2500_nm": 13}, "ground_state": {"method": "r²SCAN+rVV10", "program": "dft", "energy_above_hull_meV_per_atom": 145, "magnetic_order": "none"}, "notes_on_the_results": {"notes": ["The free electrons' plasma energy is 3.49 eV (3.9 along a, 4.6 along b and 0.3 along c). The plasmon is given for light polarised along b, where the crystal conducts best. That polarisation's ε₁ first rises through zero at 3.00 eV, but with an ε₂ of 2.5 that is too damped to count as a plasmon. With such a loss a zero counts only if its width is under a fifth of its energy, and this one's width is 1.23 eV. The lowest zero that is sharp, or has little loss, is the plasmon at 5.73 eV. By axis, the lowest plasmons are: 6.22 eV (a zero at 0.55 eV is too damped) along a, 5.73 eV (a zero at 3.00 eV is too damped) along b and 6.47 eV along c.", "Up to 8 eV, the mean ε₂ of the transitions between bands has local peaks of 26 at 0.7 eV, 9.9 at 2.3 eV and 10 at 4.0 eV. For light polarised along b, the ε₂ of the transitions between bands is already over 1 at 0.3 eV, the lowest energy that is looked at, so no onset is given. A clear window, in which it stays under 1 just above the plasmon, is looked for only where the plasmon lies under 5 eV.", "At 633 nm, by axis, ε is 7.3 + 8.4i along a, −3.2 + 6.7i along b and 6.9 + 0.95i along c. Depending on the polarisation, it reflects 33% along a, 49% along b and 20% along c, a contrast of 28 points by the unrounded values.", "Between 0.5 and 5 eV, a small sphere of it in water absorbs with its most prominent peak at 4.04 eV, where its cross-section for each volume is 104 μm² per μm³ and ε is −3.2 + 1.6i for the polarisation that absorbs most. By 5 eV that cross-section has risen further, to 146. The sphere's plasmon needs ε₁ near −3.5 and a small ε₂.", "From 0.77 eV to 1.67 eV the crystal is hyperbolic: ε₁ is negative for one polarisation and positive for another, and in both larger in size than ε₂. The loss matters least at 1.44 eV, where ε is −5.2 + 16i along a, −9.5 + 3.5i along b and 8.4 + 0.23i along c. Its lower end is set by the negative ε₁, and just beyond it ε is −32 + 32i along b. Its upper end is set by the negative ε₁, and just beyond it ε is −2.6 + 2.6i along b. The next widest such range is from 2.86 to 3.61 eV."]}, "run_times": {"this_property": ["r²SCAN+rVV10 single point with independent-particle optics (8 atoms, 405 k-points, 93 bands, k·p interpolation between the k-points): 35 s on 4 vCPUs (AMD EPYC)."]}}